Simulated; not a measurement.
{"film": "amorphous Ga–Zn oxide (Ga:Zn = 5:1)", "defect": "an oxygen vacancy", "series": "Oxygen vacancies in amorphous Ga–Zn oxide (Ga:Zn = 5:1), from site to site", "method": "Plane-wave PAW DFT in our DFT code, at the one k-point (¼, ¼, ¼) and at the film's own fixed lattice. r²SCAN found the structures, with the middle of a smooth cutoff at 330 eV in the searches and then at 540 eV. HSE06, DD-PBE0 and HISS are single points at those structures, at 510 eV. DD-PBE0 has 1/ε∞ = 0.309 of exact exchange, by the film's calculated ε∞, and HISS is a double range-separated hybrid. An even number of electrons was relaxed without spin, and then tested for a lower magnetic state in r²SCAN, but in the hybrids only at saddles with a narrow gap. \"HSE06, relaxed\" is no single point, but has each structure converged again in HSE06. At each charge DFT relaxed starting structures about the site, and for a full shell that stayed there a learned potential proposed more. The lowest form at the site was taken, which needn't be the lowest in the cell. Where hops were searched, it then settled, step by step, into any lower minimum that it reaches with its electrons kept, either over less than 0.2 eV or, if that minimum is no hop away, by a way no higher than its lowest hop. Values are for the settled form unless they say otherwise. A vacancy lies at that O site of the perfect film which is left over when all O are matched to those by the least movement, so it can move while trapped electrons stay on some of the same metals. An ionised one often settles at another site, and its main level then includes that move. Annealing, which wasn't done, would let an ionised one find lower sites and the glass close up further about it, and so raise its levels. A formation energy has the Fermi level at the conduction edge, counts O from ½O₂ and H from ½H₂ at rest, and has Kumagai and Oba's correction for a charge's images. A level (q/q′) is the Fermi level at which those charges tie. Levels are counted from the same method's conduction edge in the perfect cell, with its atoms at rest, so a negative one is in the gap and a positive one in the band. That edge is at Γ, from a 2×2×2 mesh. Electrons that spread over more than a quarter of the atoms are the band's, and give no value. Atoms' shares and charges, lengths and harmonic wavenumbers are r²SCAN's. A free energy adds the ideal gas and three modes for each atom that comes or goes, and no other change in the film's vibrations or edges. To see whether the glass itself had relaxed, each full shell's form was undone, with any missing O put back in the best of up to 25 holes. A form one hop away wasn't, and may include such a gain. It's the end of one of the lowest few hops, and others may end lower. In, Ga and Zn count as bonded to O within 2.65, 2.35 and 2.5 Å, and to H within 2.45, 2.2 and 2.25. A bond to O is broken or made if it passes that by 0.15 Å on both sides. Coordinates are in Å from the O, the vacant site, the H or the middle of two H.", "film's_making": "The film is modelled by 8 cubic, periodic and stoichiometric cells of 174 atoms, with no surface and no hydrogen of their own. A learned potential cooled each from a melt, at 10 K/ps from 1,900 to 700 K, at no pressure. r²SCAN relaxed the cells to zero pressure, though a cube keeps a shear stress of about 1 GPa, and aged them: it put a vacancy (neutral, and +2) or a proton at each O, or a hydride beside each metal atom, relaxed, undid that and relaxed again, and kept any form that was over 0.04 eV lower with no O–O or metal–metal bond. A wider search can still find lower ones. A sputtered or ALD film isn't made so, and its structure may differ.", "known_errors": "At 34 sites r²SCAN's search was repeated with twice the effort and another seed. Of their 60 forms, 49 kept their energy within 0.05 eV. Seven came out lower, by up to 0.4 eV (about 30% of r²SCAN's gap), and four higher, by up to 0.75. Forms in five compositions were relaxed again in cells eight times as large, in r²SCAN at the lower cutoff and with no new search. Some bare vacancies then gave their electrons to the band, and fell by 0.4 to 1.5 eV (30% of r²SCAN's gap or more), so the small cell can hold forms that a film wouldn't. They were all three neutral ones whose filled level lay within 0.3 eV of the conduction edge, three of 13 from there to 0.7, and seven of nine at +1 within 0.6, but none of 13 deeper forms. With electrons kept at the defect, 39 levels moved by 0.05 eV (root mean square; 4% of that gap), and 81 formation energies by 0.06, but 20 others, in which more than five atoms move over 0.5 Å, by 0.18 (15%). At the same structures, 16 r²SCAN levels differed in VASP by 0.04 eV, and 40 formation energies by 0.07 (root mean squares; 3 and 5% of the gap). From each method's conduction edge, 29 levels lay on average 0.57 eV higher in r²SCAN than in the RPA with G₀W₀'s edge, and 0.40 higher in HSE06 (19 and 14% of G₀W₀'s gap). DD-PBE0's and HISS's differed from the RPA's by 2 and 5% of it (root mean squares), though their gaps are 17% wider. Where the ionised vacancy barely stays at its site, how far it settles depends on the search. ", "lab_check": "We found no measured thermodynamic level or formation energy of this defect in an amorphous film, so those and their trends with composition are unchecked. In crystalline ZnO, each method makes the vacancy deep, with no stable +1 charge, as is observed. Its filled level's depth there was 32% (1.0 eV) less than its absorption peak's energy in HSE06, which misses our bar of 0.8 eV, and 9 to 11% less in DD-PBE0 and HISS. With no bar set, 53 neutral vacancies' filled levels in amorphous InGaZnO₄ were compared with the mean optical depths of states in two sorts of transistor, which were put down to vacancies only by comparison with DFT. On average HSE06's were 17 and 31% too shallow, DD-PBE0's 36 and 13% too deep, and HISS's within 15%. HSE06's gap of amorphous InGaZnO₄ is 21% under measured ones, and DD-PBE0's and HISS's are 8 to 9% over.", "cell": {"atoms": "Ga60 Zn12 O102", "side_Å": 12.78, "film's_density_g/cm³": 5.2}, "site": "cell 6, site 142 (Ga3), an O that was chosen at random, apart from its cell's others", "that_O_in_the_perfect_film": {"its_metals_(and_how_many_O_each_has)": "Ga at 1.85 Å (4 O), Ga at 1.88 Å (4 O), Ga at 1.89 Å (4 O)", "Bader_charge_e": -1.34, "electron's_potential_energy_over_the_mean_at_O_eV": -0.35, "atoms_within_3.5_Å_xyz": "O 0.00 0.00 0.00; Ga -0.87 1.60 -0.30; Ga 0.63 -0.87 1.54; Ga 0.43 -1.19 -1.40; O -2.66 0.99 -0.22; O 2.26 -1.16 -1.37; O 0.73 -2.62 1.09; O -0.85 2.41 1.45; O -0.74 -2.62 -1.13; O 2.33 -0.32 1.85; O -0.10 2.56 -1.61; O -0.84 -0.88 -2.84; O -0.35 -0.43 3.05; Ga -1.15 1.23 2.85"}, "cell's_gap_eV": {"r²SCAN": 2.15, "HSE06": 3.37, "DD-PBE0": 4.68, "HISS": 4.33, "HSE06, relaxed": 3.42}, "calculated_static_permittivity_in_the_correction": 11.0, "charges": [{"charge": "+2", "starting_structures": "28, of which 5 went to another place or bonding", "film's_change": {"furthest_move": "O by 1.44 Å", "move_over_0.5_Å": "6 O, 3 Ga and 2 Zn", "bonds_broken": "2 Ga–O and 5 Zn–O", "bonds_made": "4 Ga–O and 5 Zn–O"}, "atoms_within_3.5_Å_xyz": "Ga 0.39 -1.66 -1.26; Ga -1.28 2.18 -0.49; O 0.84 -2.38 0.56; O -2.50 0.83 -0.22; O 0.78 -0.07 2.61; Ga 1.83 -1.25 1.62; O 2.06 -1.19 -1.58; Ga -0.63 1.05 2.60; O -0.85 2.47 1.34; O 0.06 2.50 -1.62; O -0.81 -0.98 -2.72; O -1.06 -2.76 -1.08; O 3.15 -0.36 0.67; O -2.26 0.15 2.57", "formation_energy_eV": {"r²SCAN": 5.28, "HSE06": 5.87, "DD-PBE0": 7.18, "HISS": 7.36, "HSE06, relaxed": 5.92}, "of_which_the_images'_correction_in_r²SCAN_eV": 0.52, "a_lower_form_one_hop_away": {"hop": "the vacancy moves", "barrier_in_r²SCAN_eV": 0.45, "formation_energy_eV": {"r²SCAN": 3.25, "HSE06": 3.59, "DD-PBE0": 4.8, "HISS": 4.68, "HSE06, relaxed": 3.63}}}, {"charge": "+1", "starting_structures": "7, of which 1 gave electrons to the conduction band", "trapped_electrons": {"of_the_highest_filled_level": "Ga with 3 O has 22% (and gains 0.42 e), Ga with 3 O has 19% (and gains 0.36 e)", "closest_of_those_metals": "Ga–Ga at 3.01 Å, against 3.27 in the perfect film"}, "film's_change": {"furthest_move": "Ga by 1.36 Å", "move_over_0.5_Å": "2 Ga, 2 Zn and 1 O", "bonds_broken": "1 Ga–O and 2 Zn–O", "bonds_made": "2 Ga–O and 1 Zn–O"}, "trapped_electrons'_Kohn–Sham_level_eV": {"r²SCAN": -2.09, "HSE06": -2.9, "DD-PBE0": -4.12, "HISS": -3.68, "HSE06, relaxed": -2.8}, "formation_energy_eV": {"r²SCAN": 5.53, "HSE06": 5.8, "DD-PBE0": 6.49, "HISS": 6.64, "HSE06, relaxed": 5.82}, "of_which_the_images'_correction_in_r²SCAN_eV": 0.13}, {"charge": "0", "starting_structures": "31, of which 2 gave electrons to the conduction band", "trapped_electrons": {"of_the_highest_filled_level": "Ga with 3 O has 17% (and gains 0.63 e), Ga with 3 O has 16% (and gains 0.60 e)", "closest_of_those_metals": "Ga–Ga at 2.51 Å, against 3.27 in the perfect film"}, "film's_change": {"furthest_move": "Ga by 1.36 Å", "move_over_0.5_Å": "2 Ga, 2 Zn and 1 O", "bonds_broken": "1 Ga–O and 2 Zn–O", "bonds_made": "2 Ga–O and 1 Zn–O"}, "atoms_within_3.5_Å_xyz": "Ga 0.60 -0.96 -0.54; Ga -0.57 1.26 -0.41; O 0.85 -2.37 0.82; O -0.73 -2.26 -1.19; O -0.60 2.22 1.35; O -2.51 0.92 -0.28; O 2.36 -0.96 -1.14; Ga -0.76 0.96 2.72; O -0.04 2.53 -1.64; O 2.36 -0.14 2.18; Ga 1.34 -1.63 2.44; O -0.13 -0.75 3.23", "trapped_electrons'_Kohn–Sham_level_eV": {"r²SCAN": -1.98, "HSE06": -2.83, "DD-PBE0": -4.02, "HISS": -3.56, "HSE06, relaxed": -2.83}, "formation_energy_eV": {"r²SCAN": 3.84, "HSE06": 3.74, "DD-PBE0": 3.87, "HISS": 4.15, "HSE06, relaxed": 3.73}}], "level_(+2/0)_from_the_conduction_edge_eV": {"r²SCAN": -0.72, "HSE06": -1.07, "DD-PBE0": -1.66, "HISS": -1.6, "HSE06, relaxed": -1.09}, "that_level_with_the_lower_forms_one_hop_away_eV": {"r²SCAN": 0.3, "HSE06": 0.08, "DD-PBE0": -0.46, "HISS": -0.27, "HSE06, relaxed": 0.05}, "stable_charge_at_the_conduction_edge,_before_any_hop": {"r²SCAN": "0", "HSE06": "0", "DD-PBE0": "0", "HISS": "0", "HSE06, relaxed": "0"}, "those_methods_agree_on_it": true, "levels_with_every_charge_at_the_chosen_site_eV": {"(+2/+1)": {"r²SCAN": 0.25, "HSE06": -0.07, "DD-PBE0": -0.7, "HISS": -0.72, "HSE06, relaxed": -0.1}, "(+1/0)": {"r²SCAN": -1.69, "HSE06": -2.06, "DD-PBE0": -2.62, "HISS": -2.49, "HSE06, relaxed": -2.08}}, "correlation_energy_U_there,_the_second_electron's_level_less_the_first's_eV": {"r²SCAN": -1.94, "HSE06": -1.99, "DD-PBE0": -1.92, "HISS": -1.77, "HSE06, relaxed": -1.98}, "notes": ["At charge +2, the film doesn't go back once the defect is undone, but in r²SCAN stays 0.09 eV over where it began.", "At charge +1, the program warns of unconfirmed_state in HSE06, DD-PBE0, HISS and relaxed HSE06.", "At charge 0, the film doesn't go back once the defect is undone, but in r²SCAN stays 0.31 eV over where it began.", "In r²SCAN, HSE06 and relaxed HSE06, the other charge is the stable one after that hop."], "note_on_the_runs": "A run of rough relaxations has up to four, with the time of all and the steps of the longest.", "run_times": ["rough r²SCAN relaxations of a search, in our DFT code, 44 runs (173 to 174 atoms): 77 to 1,499 s each on 4 vCPUs (AMD EPYC, Intel Xeon).", "relaxations with a learned potential, and not DFT, 2 runs (173 atoms): 5 to 9 s each on one shared H100.", "r²SCAN relaxation and single point, in our DFT code, 6 runs (173 to 174 atoms): 153 to 584 s each on 8 vCPUs (AMD EPYC, Intel Xeon).", "single points in HSE06, DD-PBE0, HISS, with the search for lower states, in our DFT code, 3 runs (173 to 174 atoms): 48 to 193 s each on one H100.", "HSE06 relaxation and single point, in our DFT code, 2 runs (173 to 174 atoms): 20 to 21 s each on one H100.", "HSE06 relaxation and single point, in our DFT code, 2 runs (173 atoms): 429 to 3,891 s each on 16 vCPUs (AMD EPYC, Intel Xeon).", "single points in HSE06, DD-PBE0, HISS, with the search for lower states, in our DFT code (173 atoms): 1,605 s on 16 vCPUs (Intel Xeon).", "the molecule O₂ in each method, in our DFT code (2 atoms): 44 s on one H200.", "r²SCAN force constants by finite differences, in our DFT code (174 atoms): 236 s on 8 vCPUs (AMD EPYC).", "single points in r²SCAN, HSE06, DD-PBE0, HISS, with the search for lower states, in our DFT code (174 atoms): 133 s on one H100.", "single points in HSE06, with the search for lower states, in our DFT code (174 atoms): 40 s on one H100."]}